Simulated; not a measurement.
{"formula": "Mg6In2Al", "space_group": "P-62m", "property": "relaxed structure and formation energy", "method": {"name": "r²SCAN", "program": "dft", "known_error": "On alloys and other crystals with few anions or none in our tests, it missed measured formation enthalpies by 0.05 eV per atom and volumes by 1.5% on average. Its competing phases and elements may have used any of our builds. Put on one zero, their energies agreed within 0.13 meV per atom in nine of ten, but about one magnetic run in fifty ended in another state."}, "notes": ["A learned potential took the relaxation's first steps, and DFT finished it. No distortion of lower symmetry was looked for, except any that an order of spins or orbitals brings, so the crystal may be unstable against one.", "The hull is built from a list of measured and predicted phases of these elements, in the same method. Most of those were relaxed by a learned potential and then loosely by DFT, which in a few left the potential's cell as it was.", "The states at the Fermi level are averaged over about 0.1 eV.", "A label such as Mg1 counts that element's sites, in the structure's order.", "The formation energy is relative to hcp Mg, tetragonal In and fcc Al.", "Our list of phases has no other structure of this formula, so none was compared."], "values": {"formation_energy_eV_per_atom": -0.087, "energy_above_hull_meV_per_atom": 11, "cohesive_energy_eV_per_atom": 2.16, "band_gap_eV": 0.0, "states_at_fermi_level_per_eV_per_atom": 0.31, "unenhanced_sommerfeld_coefficient_mJ_per_K2_per_mol_of_atoms": 0.73, "density_g_per_cm3": 3.4, "volume_Å3_per_atom": 21.85, "magnetic_order": "none", "dimensions_of_bonding": 3, "is_polar": false, "nearest_neighbours_Å": {"Mg–Al": 2.88, "Mg–In": 2.97}, "neighbours": {"Mg1": "2 Al at 2.88 Å, 2 In at 2.97 Å and 8 Mg (4 at 3.21 and 4 at 3.34 Å) [anticuboctahedron]", "Mg2": "1 Al at 3.01 Å, 4 In at 3.11 Å and 8 Mg (4 at 3.21 and 4 at 3.34 Å)", "In": "9 Mg (3 at 2.97 and 6 at 3.11 Å) and 2 In at 3.34 Å", "Al": "9 Mg (6 at 2.88 and 3 at 3.01 Å)"}, "shortest_distances_of_other_pairs_Å": {"Al–Al": 3.34}, "lowest_mixture_of_other_formulas": [{"formula": "Mg3In", "space_group": "Pm-3m", "share_of_atoms": 0.889, "formation_energy_eV_per_atom": -0.111, "structure_is_from": "the Materials Project"}, {"formula": "Al", "share_of_atoms": 0.111}], "energy_above_that_mixture_meV_per_atom": 11}, "structure": {"cell": {"a": 8.25, "c": 3.336}, "sites": [["Mg", "3f", 0.2844, 0, 0], ["Mg", "3g", 0.6355, 0, 0.5], ["In", "2c", "1/3", "2/3", 0], ["Al", "1b", 0, 0, 0.5]], "relaxed_in": "r²SCAN", "before_relaxation": {"source": "a calculated one from the Alexandria database", "space_group": "P-62m", "cell": {"a": 8.513, "c": 3.196}, "sites": [["Mg", "3f", 0.2897, 0, 0], ["Mg", "3g", 0.638, 0, 0.5], ["In", "2c", "1/3", "2/3", 0], ["Al", "1b", 0, 0, 0.5]]}}, "notes_on_the_results": {"notes": ["The relaxed crystal is itself among the listed phases, one from Alexandria.", "No moments survive from a start with parallel spins."]}, "run_times": {"relaxation_and_ground_state": ["The learned potential PET-MAD, first guess at the structure, which DFT may not use (9 atoms): 9 s on 4 vCPUs (AMD EPYC).", "r²SCAN single point, 4 runs (9 atoms): from 6 s (275 k-points, light settings) to 16 s (275 k-points, spin-polarised, light settings) on 4 vCPUs (AMD EPYC), summing to 49 s.", "r²SCAN relaxation (9 atoms, 275 k-points, 7 steps): 24 s on 4 vCPUs (AMD EPYC).", "r²SCAN relaxation (9 atoms, 540 k-points, 6 steps): 16 s on 16 vCPUs (AMD EPYC).", "r²SCAN single point with band energies (9 atoms, 300 k-points, bands at 118 k-points): 8 s on 16 vCPUs (AMD EPYC).", "Together these used 12 vCPU-minutes."]}}